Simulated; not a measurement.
{"formula": "Sc5TiPd6", "space_group": "Immm", "property": "orbital make-up of the electronic states", "method": {"name": "r²SCAN, with Löwdin's projections of the states", "program": "our DFT code", "known_error": "In our tests on 61 crystals, our DFT code and VASP agreed within 0.05 eV on a centre and 1 point on a share nine times in ten, but another choice of orbitals often changes a share by 10 to 60% of itself, and typically moves a centre by 0.1 eV, or by 0.3 for an early metal's d and 0.7 for a metal's p."}, "notes": ["Our DFT code projects the states on free atoms' orbitals, made orthogonal by Löwdin's method, and our own script averages over energy, so counts and shares are approximate.", "A shell's centre is the mean energy of the middle 80% of its filled states, over all its element's atoms, and its marks are the means around their 10% and 90% points. Its count includes its share of the bonds, so a formally empty shell has one too.", "Energies are from the Fermi level, and states are counted down to −12 eV, or −17 for Sc 3d and Ti 3d. A shell may have gaps between its marks, so its centre is a mean and needn't be a level. Weight in a distant band can pull a mark far out, and the centre too.", "Densities of states are of both spins, and are converged to about 5%, except beside narrow peaks and in dips. Those at the Fermi level are averaged over about 0.1 eV, so beside a steep edge they take in its tail.", "The rest of the states lies in shells that aren't named, such as most elements' outer s, or in no orbital, as between the atoms. Most metals' empty p shells aren't projected on, so their neighbours' counts and shares take in part of that weight.", "The d shell of Sc is wide enough to take in part of the neighbours' states, so its weight in the filled states and at the Fermi level can be too high."], "structure": {"cell": {"a": 4.618, "b": 6.567, "c": 13.898}, "sites": [["Sc", "2a", 0, 0, 0], ["Sc", "4i", 0, 0, 0.3309], ["Sc", "4j", 0.5, 0, 0.1656], ["Ti", "2d", 0.5, 0, 0.5], ["Pd", "4h", 0, 0.2319, 0.5], ["Pd", "8l", 0, 0.2603, 0.1582]], "relaxed_in": "r²SCAN", "starting_structure": "a calculated one from the Alexandria database"}, "values": {"filled_shells": {"Sc 3d": {"electrons_per_atom": 1.7, "centre_eV": -2.48, "lower_mark_eV": -4.7, "upper_mark_eV": -0.3}, "Ti 3d": {"electrons_per_atom": 2.7, "centre_eV": -2.21, "lower_mark_eV": -4.7, "upper_mark_eV": -0.2}, "Pd 4d": {"electrons_per_atom": 9.3, "centre_eV": -3.78, "lower_mark_eV": -4.7, "upper_mark_eV": -2.6}}, "states_at_the_fermi_level_per_eV_per_atom": 0.76, "mean_states_per_eV_per_atom_in_ranges_from_the_fermi_level": {"−1.5 to 0 eV": 0.52, "−0.3 to 0 eV": 0.6, "0 to 0.3 eV": 0.93, "0 to 1.5 eV": 1.31}, "shares_at_the_fermi_level_percent": {"Sc 3d": 44, "Ti 3d": 17, "Pd 4d": 15, "the rest": 24}, "states_at_the_fermi_level_per_eV_per_atom_of_its_element": {"Sc 3d": 0.8, "Ti 3d": 1.6, "Pd 4d": 0.22}}, "ground_state": {"method": "r²SCAN", "program": "our DFT code", "energy_above_hull_meV_per_atom": 29, "magnetic_order": "none"}, "notes_on_the_results": {"notes": ["Within 1.5 eV of the Fermi level the density of states, per eV and atom and averaged over about 0.1 eV, is highest (1.61) at +1.05 eV. Within 1.5 eV of the Fermi level it is lowest (0.37) at the lower end of that range."]}, "run_times": {"this_property": ["Our DFT code, r²SCAN single point with density of states (12 atoms, 8×8×8 k-mesh, 15×15×15 k-mesh for the density of states): 72 s on 16 vCPUs (AMD EPYC)."]}}